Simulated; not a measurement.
{"formula": "Fr4TlBr5", "space_group": "I4", "property": "electric field gradients and quadrupole couplings", "method": {"name": "r²SCAN+rVV10", "program": "dft", "known_error": "In our tests on 74 crystals, 83 quadrupole couplings of various elements lay typically 10% from the measured ones, and within 25% four times in five, though small ones can be far off."}, "notes": ["The gradients are for atoms at rest. Vzz is the tensor's principal value of largest size. A coupling is the size of eQVzz/h, for the isotope's tabulated quadrupole moment Q (Stone, IAEA, INDC(NDS)-0833, 2021). A site's number counts its element's sites in the structure's order.", "Spin–orbit coupling is left out, which can move the gradients at and beside Tl. In our tests it moved some heavy elements' by next to nothing, and Bi's in Bi₂Se₃ by over half.", "We haven't compared a gradient at Fr and Tl with measurement, so the known error doesn't cover it.", "The remaining notes are on the crystal's structure and ground state.", "Nearly all the compounds of Fr from which the hull is built are copies of like elements' compounds, so a missing competing phase is likelier than usual.", "Without spin–orbit coupling, the gap in r²SCAN+rVV10 of a halide of Tl or Pb is typically about 10% too narrow.", "With spin–orbit coupling a gap in r²SCAN+rVV10 is usually too narrow, so it needn't be nearer the real one than the gap without."], "caution": "Some of these results are doubtful; see the notes after them.", "structure": {"cell": {"a": 11.355, "c": 7.29}, "sites": [["Fr", "8c", 0.0933, 0.2993, 0], ["Tl", "2a", 0, 0, 0.5047], ["Br", "2a", 0, 0, 0.0769], ["Br", "8c", 0.095, 0.281, 0.5003]], "relaxed_in": "r²SCAN+rVV10", "starting_structure": "a guess, made by putting other elements into another crystal's structure, with its cell estimated from like compounds, by learned potentials and a fit to DFT's volumes"}, "values": {"sites": {"Fr": {"Vzz_1e21_V_per_m2": -5.98, "asymmetry": 0.88}, "Tl": {"Vzz_1e21_V_per_m2": -1.94, "asymmetry": 0.0}, "Br1": {"Vzz_1e21_V_per_m2": 8.21, "asymmetry": 0.0, "Vzz_axis": "along c (towards a neighbouring Tl)", "isotope": "79Br", "quadrupole_coupling_size_MHz": 61.3, "highest_NQR_line_MHz": 30.6}, "Br2": {"Vzz_1e21_V_per_m2": 3.61, "asymmetry": 0.05, "Vzz_axis": "at right angles to c (along its bonds to Fr and Tl)", "isotope": "79Br", "quadrupole_coupling_size_MHz": 27.0, "highest_NQR_line_MHz": 13.5}}}, "ground_state": {"method": "r²SCAN+rVV10", "program": "dft", "energy_above_hull_meV_per_atom": 60, "magnetic_order": "none"}, "notes_on_the_results": {"notes": ["By Löwdin's projections, Br1's p orbital along the axis of Vzz holds 1.81 electrons, and the two across it 1.92 each on average; Br2's p orbital along the axis of Vzz holds 1.87 electrons, and the two across it 1.93 each on average. These counts move charge from anions to cations, so they compare only between sites with like neighbours, and to about 0.03 electron. In our tests an imbalance of under 0.2 electron followed the gradient poorly.", "Where the asymmetry is near 1, Vzz's sign and axis say little."]}, "run_times": {"this_property": ["r²SCAN+rVV10 single point with electric field gradients (10 atoms, 96 k-points): 89 s on 4 vCPUs (Intel Xeon).", "r²SCAN+rVV10 single point (10 atoms, 96 k-points): 1.9 min on 4 vCPUs (Intel Xeon).", "Together these used 13 vCPU-minutes."]}}